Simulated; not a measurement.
{"series": "Guests making the same hops into vacancies of amorphous W₃₆Si₁₄N₅₀, in which only the guest changes", "guest": "Ti", "host": "amorphous W₃₆Si₁₄N₅₀", "what": "One Ti atom on a site of W, hopping into a vacancy of that site's element beside it. A real glass needn't diffuse by vacancies, which can close up, above all when it's warm.", "method": "Plane-wave PAW DFT in our DFT code, in neutral cells at the host's own lattice, with a Gaussian smearing of 0.1 eV and no vibrational terms. r²SCAN relaxed the atoms to about 0.025 eV/Å, and ran climbing-image elastic bands to 0.06, at the one k-point (¼, ¼, ¼) and without the program's default test that a top has only one unstable direction. Its energies are single points with a search for lower electronic states, on a shifted 2×2×2 mesh, with a smooth cutoff centred on 510 eV, and are extrapolated to no smearing. PBEsol and RPBE have the same structures, scaled to the host's volume in that functional, with no relaxation or search of their own, so a very low barrier can come out negative. They start from r²SCAN's state, or for a foreign guest from V to Ni afresh, with a moment on it.", "search": "The learned potential PET-MAD-S 1.6 tried 24 random vacancies, each with up to three of its nearest like atoms. 24 stayed open at both ends of a hop with a barrier, and each took its easiest such hop. r²SCAN ran 12 of them for the host's own atom, and these are among those that it confirmed. So they aren't a fair sample of all its sites, and probably favour that atom over a guest. A guest starts from that atom's band. The potential also relaxed three bowed paths for it, and r²SCAN ran the lowest that went another way, if that was about as low. Other neighbours' hops, and the vacancy's way back round the guest, weren't tried.", "definitions": "The substitution energy is that of exchanging a host atom for the guest, with both elements as reservoirs. It and the binding count from any lower state to which the host relaxed once its atom was put back (host_settled_by_eV). A vacancy's formation energy is against its own element too. The binding is positive where the guest makes the vacancy cheaper to form. The barrier is the path's top over its start. The activation over the host's own atom is the guest's barrier, less that atom's on the same hop and less the binding. An element's reference is its crystal, relaxed in each functional: hexagonal close-packed Ti; body-centred cubic W. A rate is (kT/h) exp(−barrier/kT), with that prefactor assumed, for a guest that is already at the start. It ignores the hop back, and so is no rate of diffusion. Neighbours lie within 0.45 Å of the sum of the two covalent radii. Charges and volumes are Bader's, and are null where the program warned of unstable basins at or beside the guest, and for Be, whose charges proved erratic. Moments are Hirshfeld's, and in a host that is otherwise no magnet a small one on the cell alone may be an artefact. atoms_near lists those within 3.6 Å of the guest, by their x, y and z from it in Å. band is at the one k-point, and gives each image's distance of the guest from its start in Å, and its energy in eV. Of the other bands, an unfinished one was usually stopped as too high, so its top is no saddle, and one to no well ends under 0.05 eV below its top. band's_warnings are the program's own codes. estimated_change_at_a_relaxed_volume_eV comes from the pressures and the bulk modulus, and isn't included in any value.", "lab_check": "This sort of host hasn't been checked. In metallic glasses, changes between guests in the main method's mean activation over the host's own atom missed those in measured activation energies of diffusion by 105% of their size.", "known_errors": "Sites differ, and one guest's barriers in one host scatter by a median 60% of their mean. A missed path leaves a barrier too high. Twice as many bowed paths from another seed moved 48 barriers by a mean of 0.000 eV (0.0% of their mean size). Going from the one k-point to the mesh moved 1309 barriers of voids and vacancies by a mean of 0.05 eV (5% of their mean size), and a 3×3×3 mesh then moved 16 voids' barriers by a mean of 0.02 eV (1% of their mean size). VASP's r²SCAN, on the same structures, differed from 23 barriers by a mean of 0.005 eV (0.5% of their mean size). The test of a top's order left 13 voids' barriers unchanged, 12 of them in metallic glasses. Three more, in trial cells of nitrides, gave no comparison, as the repeat found a lower start. No larger cell was tried.", "the_host": {"cells": "3 periodic cells with no surface, chosen from four or five for a low energy and no strong Bragg peak, though so small a cell can be partly ordered or demixed. Learned potentials quenched them from the melt (NEP89, under 1 GPa, at about 100 K/ps; PET-MAD-S 1.6 at about 200 K/ps), with springs to keep hot anions from pairing. The learned PET-MAD-S 1.6 annealed each briefly and kept whichever of 410 or more local disturbances, swaps of unlike atoms among them, lowered it, and r²SCAN relaxed it to about zero stress. Such a glass can still settle further, and a deposited film can be more porous, less pure or crystalline.", "atoms_in_a_cell": {"N": 56, "Si": 16, "W": 40}, "in_r²SCAN_without_spin": {"density_g_cm3": 10.64, "one_cell's_rough_bulk_modulus_GPa": 210, "states_at_the_Fermi_level_per_eV_and_atom": 0.23}}, "over_the_hops": {"on_W_sites": {"substitution_energy_eV": {"count": 4, "mean": {"r²SCAN": -2.52, "PBEsol": -2.22, "RPBE": -2.28}, "r²SCAN's_range": [-2.89, -2.29], "r²SCAN's_standard_error": 0.13, "methods'_agreement_beyond_0.05_eV": {"on_each_member's_sign": {"agree": 4, "disagree": 0}, "on_each_pair's_order": {"agree": 5, "disagree": 0, "too_close_to_tell": 1}}}, "activation_over_the_host's_own_atom_eV": {"count": 3, "mean": {"r²SCAN": -0.49, "PBEsol": -0.48, "RPBE": -0.49}, "r²SCAN's_range": [-1.04, 0.13], "r²SCAN's_standard_error": 0.34, "methods'_agreement_beyond_0.05_eV": {"on_each_member's_sign": {"agree": 2, "disagree": 0, "too_close_to_tell": 1}, "on_each_pair's_order": {"agree": 3, "disagree": 0}}}}}, "hops": [{"hop": 1, "cell": 1, "between_sites_of": "W", "substitution_energy_eV": {"r²SCAN": -2.46, "PBEsol": -2.18, "RPBE": -2.19}, "activation_over_the_host's_own_atom_eV": {"r²SCAN": 0.13, "PBEsol": 0.03, "RPBE": -0.01}, "in_r²SCAN": {"with_no_vacancy": {"distance_from_the_site_Å": 0.5, "neighbours": {"N": {"count": 2, "shortest_Å": 2.02, "mean_Å": 2.04}, "Si": {"count": 4, "shortest_Å": 2.69, "mean_Å": 2.94}, "W": {"count": 7, "shortest_Å": 2.68, "mean_Å": 3.17}}, "charge_e": 1.55, "volume_Å³": 10.4, "moment_μB": 0.0}, "at_the_start": {"neighbours": {"N": {"count": 1, "shortest_Å": 1.9, "mean_Å": 1.9}, "Si": {"count": 3, "shortest_Å": 2.56, "mean_Å": 2.73}, "W": {"count": 5, "shortest_Å": 2.74, "mean_Å": 3.1}}, "charge_e": 1.47, "volume_Å³": 12.0, "moment_μB": 0.0, "cell's_moment_μB": 0.2, "atoms_near": "N -0.66 -1.66 0.65; Si 0.57 -0.56 -2.43; Si 0.38 1.95 1.82; W 2.43 -0.99 -0.77; W 0.45 -2.69 -0.82; W -2.66 -1.02 0.44; Si 2.30 1.52 -1.05; N 2.44 -1.11 1.26; N 1.02 2.16 -2.00; N -2.42 -1.33 -1.71; N 0.61 3.23 0.82; N 1.63 1.23 2.83; W -2.24 1.36 2.33; N -2.49 -0.61 2.41; W -1.65 0.39 -3.10"}, "at_the_top": {"neighbours": {"N": {"count": 2, "shortest_Å": 2.48, "mean_Å": 2.54}, "Si": {"count": 3, "shortest_Å": 2.46, "mean_Å": 2.64}, "W": {"count": 5, "shortest_Å": 2.76, "mean_Å": 3.13}}, "charge_e": 1.4, "volume_Å³": 12.6, "moment_μB": 0.4, "cell's_moment_μB": 0.6, "moment's_size_in_each_method_μB": {"r²SCAN": 0.4, "PBEsol": 0.0, "RPBE": 0.0}, "atoms_near": "Si 0.67 -0.99 -2.15; N 0.99 1.72 -1.49; N -0.90 -2.32 0.80; Si 0.44 1.52 2.20; Si 2.41 1.15 -0.63; W 2.38 -1.37 -0.26; W -2.62 -1.24 0.86; W -1.59 0.04 -2.67; N 0.65 2.82 1.21; W 0.53 -3.08 -0.38; N -2.36 -1.62 -1.31; N 2.58 -1.49 1.70; N -2.48 1.84 -1.57; N -3.55 0.35 0.20"}, "moving_most_across_the_top": "the guest", "at_the_end": {"neighbours": {"N": {"count": 4, "shortest_Å": 2.02, "mean_Å": 2.14}, "Si": {"count": 1, "shortest_Å": 2.55, "mean_Å": 2.55}, "W": {"count": 5, "shortest_Å": 3.06, "mean_Å": 3.21}}, "charge_e": 1.76, "volume_Å³": 10.5, "moment_μB": 0.0}, "jump_Å": 2.2, "neighbours_left_behind": 5, "other_atoms_that_moved_over_1_Å": [], "band": [[0.0, 0.0], [0.2, 0.13], [0.4, 0.15], [0.6, 0.39], [0.9, -0.15], [1.3, -0.7], [1.7, -1.28], [2.1, -1.98], [2.2, -2.14]], "other_bands'_tops_eV": ["0.39"], "moved_with_spin": false, "rise_in_the_cell's_pressure_from_start_to_top_GPa": 0.0, "estimated_change_at_a_relaxed_volume_eV": {"barrier": 0.0}}}, {"hop": 2, "cell": 1, "between_sites_of": "W", "substitution_energy_eV": {"r²SCAN": -2.89, "PBEsol": -2.46, "RPBE": -2.68}, "activation_over_the_host's_own_atom_eV": {"r²SCAN": -0.55, "PBEsol": -0.6, "RPBE": -0.49}, "in_r²SCAN": {"with_no_vacancy": {"distance_from_the_site_Å": 0.1, "neighbours": {"N": {"count": 4, "shortest_Å": 1.98, "mean_Å": 2.01}, "Si": {"count": 1, "shortest_Å": 2.81, "mean_Å": 2.81}, "W": {"count": 8, "shortest_Å": 2.79, "mean_Å": 3.23}}, "charge_e": 1.84, "volume_Å³": 8.8, "moment_μB": 0.0, "cell's_moment_μB": 0.5}, "at_the_start": {"neighbours": {"N": {"count": 5, "shortest_Å": 1.91, "mean_Å": 2.07}, "Si": {"count": 1, "shortest_Å": 3.08, "mean_Å": 3.08}, "W": {"count": 8, "shortest_Å": 2.82, "mean_Å": 3.27}}, "charge_e": 1.95, "volume_Å³": 8.4, "moment_μB": 0.0, "cell's_moment_μB": 0.6, "atoms_near": "N 0.19 -1.88 -0.30; N -1.78 0.50 -0.62; N 1.78 0.91 0.56; N 0.45 1.38 -1.64; N -0.85 0.17 2.03; W 1.26 -0.25 2.51; W -2.71 1.04 1.02; Si 2.94 0.48 -0.77; W 0.05 -2.16 -2.23; N -1.12 -0.67 -2.89; W -1.25 1.33 -2.70; W 0.79 -2.86 1.39; Si 1.86 2.65 0.92; N 2.46 -1.83 1.52; W -2.78 -1.05 -1.80; W -0.83 2.04 2.78; N 0.69 2.76 2.13; W 1.83 0.60 -3.03"}, "at_the_top": {"neighbours": {"N": {"count": 4, "shortest_Å": 1.9, "mean_Å": 2.14}, "W": {"count": 7, "shortest_Å": 2.81, "mean_Å": 3.13}}, "charge_e": 1.82, "volume_Å³": 9.3, "moment_μB": 0.0, "atoms_near": "N 0.96 -1.44 -0.79; N -1.09 1.16 -1.05; N -0.32 0.94 1.76; N 2.24 1.54 0.06; W 1.92 0.42 2.01; N -2.03 -1.73 -0.90; W -2.16 1.73 0.59; W 1.49 -2.23 1.03; W -2.12 -0.37 -2.24; W 0.76 -1.46 -2.69; N -0.96 -2.67 1.49; N -0.48 -0.08 -3.39; W -2.00 0.24 2.86; N 3.13 -1.16 1.07"}, "moving_most_across_the_top": "the guest", "at_the_end": {"neighbours": {"N": {"count": 5, "shortest_Å": 1.97, "mean_Å": 2.07}, "W": {"count": 8, "shortest_Å": 2.76, "mean_Å": 3.04}}, "charge_e": 1.84, "volume_Å³": 8.4, "moment_μB": 0.0, "cell's_moment_μB": 0.4}, "jump_Å": 2.11, "neighbours_left_behind": 6, "other_atoms_that_moved_over_1_Å": [], "band": [[0.0, 0.0], [0.1, 0.07], [0.2, 0.39], [0.4, 0.55], [1.0, 1.16], [1.6, 0.66], [1.9, 0.31], [2.0, 0.22], [2.1, 0.04], [2.1, -0.01], [2.1, -0.11]], "moved_with_spin": false, "rise_in_the_cell's_pressure_from_start_to_top_GPa": 1.07, "estimated_change_at_a_relaxed_volume_eV": {"barrier": -0.01}}}, {"hop": 3, "cell": 2, "between_sites_of": "W", "no_binding": "Beside the vacancy the guest led to an arrangement that is lower for the host's own atom too, and that gain would count as binding.", "substitution_energy_eV": {"r²SCAN": -2.29, "PBEsol": -2.05, "RPBE": -2.07}, "in_r²SCAN": {"with_no_vacancy": {"distance_from_the_site_Å": 0.1, "neighbours": {"N": {"count": 4, "shortest_Å": 2.05, "mean_Å": 2.19}, "Si": {"count": 2, "shortest_Å": 2.57, "mean_Å": 2.6}, "W": {"count": 7, "shortest_Å": 2.72, "mean_Å": 3.02}}, "charge_e": null, "moment_μB": 0.0, "cell's_moment_μB": 0.7}, "at_the_start": {"neighbours": {"N": {"count": 3, "shortest_Å": 1.97, "mean_Å": 2.03}, "Si": {"count": 3, "shortest_Å": 2.57, "mean_Å": 2.77}, "W": {"count": 6, "shortest_Å": 2.91, "mean_Å": 3.15}}, "charge_e": null, "moment_μB": 0.3, "cell's_moment_μB": 1.1, "moment's_size_in_each_method_μB": {"r²SCAN": 0.3, "PBEsol": 0.0, "RPBE": 0.2}, "atoms_near": "N 1.00 -1.19 1.21; N -0.33 -1.61 -1.25; N -0.01 0.82 -1.91; Si 0.63 -0.74 -2.38; Si -1.53 1.93 0.85; W 2.48 -1.51 -0.13; W -2.65 -0.42 1.14; N 1.09 1.39 2.32; W 0.04 2.66 -1.21; Si -1.98 -1.93 -1.44; W 1.67 2.60 0.89; W 2.54 -0.01 2.10; N -2.50 -2.23 0.24; N 2.39 -0.95 -2.18; N 2.09 2.43 -1.17"}, "at_the_top": {"neighbours": {"N": {"count": 2, "shortest_Å": 1.84, "mean_Å": 1.88}, "Si": {"count": 1, "shortest_Å": 2.44, "mean_Å": 2.44}, "W": {"count": 8, "shortest_Å": 2.81, "mean_Å": 3.22}}, "charge_e": 1.57, "volume_Å³": 11.1, "moment_μB": 0.0, "atoms_near": "N 1.19 1.05 0.93; N 1.09 -1.53 -0.37; Si -1.54 1.76 -0.69; W -2.66 -0.76 -0.46; W 2.75 -0.38 0.61; W 1.74 2.29 -0.61; W 0.16 2.79 1.40; N -1.25 -1.20 2.88; W 1.48 -2.98 0.81; W 0.01 2.28 -2.64; N -1.31 1.94 2.59; N -0.11 0.57 -3.49; W 2.39 -1.89 -1.82; W -2.90 1.40 1.55; N -0.24 -2.10 -2.90"}, "moving_most_across_the_top": "the guest", "at_the_end": {"neighbours": {"N": {"count": 4, "shortest_Å": 1.94, "mean_Å": 2.18}, "Si": {"count": 1, "shortest_Å": 2.64, "mean_Å": 2.64}, "W": {"count": 8, "shortest_Å": 2.85, "mean_Å": 3.14}}, "charge_e": 1.68, "volume_Å³": 9.8, "moment_μB": 0.0}, "jump_Å": 2.87, "neighbours_left_behind": 7, "other_atoms_that_moved_over_1_Å": [], "band": [[0.0, 0.0], [0.4, 0.03], [0.7, 0.31], [1.1], [1.6, 0.94], [2.2, 0.13], [2.6, -0.28], [2.9, -0.39]], "moved_with_spin": false, "rise_in_the_cell's_pressure_from_start_to_top_GPa": 0.02, "estimated_change_at_a_relaxed_volume_eV": {"barrier": 0.0}}}, {"hop": 4, "cell": 3, "between_sites_of": "W", "substitution_energy_eV": {"r²SCAN": -2.42, "PBEsol": -2.19, "RPBE": -2.18}, "activation_over_the_host's_own_atom_eV": {"r²SCAN": -1.04, "PBEsol": -0.88, "RPBE": -0.96}, "in_r²SCAN": {"with_no_vacancy": {"distance_from_the_site_Å": 0.2, "neighbours": {"N": {"count": 4, "shortest_Å": 1.96, "mean_Å": 2.08}, "Si": {"count": 3, "shortest_Å": 2.76, "mean_Å": 2.96}, "W": {"count": 5, "shortest_Å": 2.63, "mean_Å": 2.87}}, "charge_e": 1.7, "volume_Å³": 8.8, "moment_μB": 0.0}, "at_the_start": {"neighbours": {"N": {"count": 4, "shortest_Å": 1.88, "mean_Å": 2.0}, "Si": {"count": 2, "shortest_Å": 2.84, "mean_Å": 2.9}, "W": {"count": 4, "shortest_Å": 2.9, "mean_Å": 3.0}}, "charge_e": 1.9, "volume_Å³": 8.5, "moment_μB": 0.0, "cell's_moment_μB": 0.5, "atoms_near": "N 1.72 -0.76 -0.11; N 0.32 1.82 0.60; N -0.11 0.31 -2.02; N -0.08 -1.25 1.69; Si -1.10 -2.61 0.25; W -1.65 -0.14 2.38; W 1.31 -2.52 0.64; W -2.06 0.92 -1.92; Si -1.11 2.72 0.44; Si 0.82 -0.77 -2.97; W -2.99 -1.11 -0.41; Si 1.85 2.58 0.64; Si 3.09 -0.77 -1.11; N -2.31 1.96 1.51; N 3.05 1.55 1.00"}, "at_the_top": {"neighbours": {"N": {"count": 5, "shortest_Å": 1.88, "mean_Å": 2.13}, "Si": {"count": 1, "shortest_Å": 2.7, "mean_Å": 2.7}, "W": {"count": 2, "shortest_Å": 2.87, "mean_Å": 2.96}}, "charge_e": 2.0, "volume_Å³": 9.1, "moment_μB": 0.0, "atoms_near": "N 1.11 -1.32 -0.75; N -0.56 1.84 -0.01; N -0.83 -1.40 1.11; N 1.88 1.10 0.23; N -0.87 0.10 -2.52; Si 0.99 2.52 -0.02; W 0.30 -2.85 0.08; W -2.48 -0.31 1.73; Si 2.39 -1.07 -1.85; N 1.09 -0.37 3.06; Si -2.03 2.60 -0.17; Si -2.00 -2.71 -0.65; Si 3.52 0.59 0.00"}, "moving_most_across_the_top": "the guest", "at_the_end": {"neighbours": {"N": {"count": 5, "shortest_Å": 1.91, "mean_Å": 2.02}, "Si": {"count": 1, "shortest_Å": 2.64, "mean_Å": 2.64}, "W": {"count": 5, "shortest_Å": 2.97, "mean_Å": 3.29}}, "charge_e": 2.01, "volume_Å³": 8.3, "moment_μB": 0.0}, "jump_Å": 2.03, "neighbours_left_behind": 5, "other_atoms_that_moved_over_1_Å": [], "band": [[0.0, 0.0], [0.2, 0.17], [0.6, 0.52], [1.1, 0.69], [1.6, 0.28], [1.9, -0.34], [2.0, -0.42]], "moved_with_spin": false, "rise_in_the_cell's_pressure_from_start_to_top_GPa": 0.69, "estimated_change_at_a_relaxed_volume_eV": {"barrier": 0.01}}}], "run_times": ["r²SCAN relaxations and elastic bands in our DFT code, for a hop into a vacancy, 4 runs (111 atoms): 37 to 59 s each on one H200.", "searches for lower electronic states, and single points in r²SCAN, PBEsol and RPBE, in our DFT code, 6 runs (111 to 112 atoms): 36 to 115 s each on one H200.", "a search for paths on the learned potential PET-MAD-S 1.6, 4 runs (111 atoms): 554 to 666 s each on 4 vCPUs (AMD EPYC).", "r²SCAN relaxations and elastic bands in our DFT code, for a hop into a vacancy, 4 runs (111 atoms): 33 to 55 s each on one H100.", "searches for lower electronic states, and single points in r²SCAN, PBEsol and RPBE, in our DFT code, 9 runs (111 to 112 atoms): 32 to 127 s each on one H100.", "r²SCAN relaxations in our DFT code, of a guest on the host's site, 4 runs (112 atoms): 154 to 240 s each on 8 vCPUs (AMD EPYC, Intel Xeon).", "r²SCAN relaxation of an element's crystal in our DFT code, 2 runs (1 to 2 atoms): 9 to 12 s each on 8 vCPUs (AMD EPYC).", "PBEsol relaxation of an element's crystal in our DFT code, 2 runs (1 to 2 atoms): 7 to 8 s each on 8 vCPUs (AMD EPYC).", "RPBE relaxation of an element's crystal in our DFT code, 2 runs (1 to 2 atoms): 8 s each on 8 vCPUs (AMD EPYC)."]}